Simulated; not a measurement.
{"formula": "Ni3GaSn5", "space_group": "C2/m", "property": "orbital make-up of the electronic states", "method": {"name": "r²SCAN, with Löwdin's projections of the states", "program": "our DFT code", "known_error": "In our tests on 61 crystals, our DFT code and VASP agreed within 0.05 eV on a centre and 1 point on a share nine times in ten, but another choice of orbitals often changes a share by 10 to 60% of itself, and typically moves a centre by 0.1 eV, or by 0.3 for an early metal's d and 0.7 for a metal's p."}, "notes": ["Our DFT code projects the states on free atoms' orbitals, made orthogonal by Löwdin's method, and our own script averages over energy, so counts and shares are approximate.", "A shell's centre is the mean energy of the middle 80% of its filled states, over all its element's atoms, and its marks are the means around their 10% and 90% points. Its count includes its share of the bonds, so a formally empty shell has one too.", "Energies are from the Fermi level, and states are counted down to −12 eV, or −17 for Ga 4s, Ga 4p, Sn 5s and Sn 5p. A shell may have gaps between its marks, so its centre is a mean and needn't be a level. Weight in a distant band can pull a mark far out, and the centre too.", "Densities of states are of both spins, and are converged to about 5%, except beside narrow peaks and in dips. Those at the Fermi level are averaged over about 0.1 eV, so beside a steep edge they take in its tail.", "The rest of the states lies in shells that aren't named, such as most elements' outer s, or in no orbital, as between the atoms. Most metals' empty p shells aren't projected on, so their neighbours' counts and shares take in part of that weight.", "These states are calculated without spin–orbit coupling, which would split Sn 5p.", "The remaining notes are on the crystal's structure and ground state.", "r²SCAN puts grey tin, the reference for Sn, about 0.1 eV per atom too far below white tin, the metal (against the real difference in Mehl et al., arXiv:2010.07168). So a metal's formation energy can be about 0.1 eV too high for each Sn atom, as our fit to measured intermetallics also finds, with a wide scatter. That changes its energy above the hull only where elemental Sn is a competing phase."], "structure": {"cell": {"a": 10.962, "b": 8.559, "c": 9.129, "beta": 118.07}, "sites": [["Ni", "2a", 0, 0, 0], ["Ni", "2c", 0, 0, 0.5], ["Ni", "4i", 0.3163, 0, 0.3232], ["Ni", "4i", 0.3326, 0, 0.8268], ["Ga", "4i", 0.0882, 0, 0.3035], ["Sn", "4g", 0, 0.2892, 0], ["Sn", "4i", 0.2318, 0, 0.0167], ["Sn", "4i", 0.4359, 0, 0.6374], ["Sn", "8j", 0.1671, 0.2126, 0.6566]], "relaxed_in": "r²SCAN", "starting_structure": "a calculated one from the Alexandria database"}, "values": {"filled_shells": {"Ni 3d": {"electrons_per_atom": 8.9, "centre_eV": -2.56, "lower_mark_eV": -3.7, "upper_mark_eV": -1.6}, "Ga 4s": {"electrons_per_atom": 1.5, "centre_eV": -5.85, "lower_mark_eV": -8.4, "upper_mark_eV": -2.3}, "Ga 4p": {"electrons_per_atom": 2.0, "centre_eV": -3.33, "lower_mark_eV": -8.6, "upper_mark_eV": -0.8}, "Sn 5s": {"electrons_per_atom": 1.6, "centre_eV": -7.38, "lower_mark_eV": -10.0, "upper_mark_eV": -3.2}, "Sn 5p": {"electrons_per_atom": 2.5, "centre_eV": -3.32, "lower_mark_eV": -7.8, "upper_mark_eV": -0.9}}, "states_at_the_fermi_level_per_eV_per_atom": 0.28, "mean_states_per_eV_per_atom_in_ranges_from_the_fermi_level": {"−1.5 to 0 eV": 0.41, "−0.3 to 0 eV": 0.27, "0 to 0.3 eV": 0.32, "0 to 1.5 eV": 0.44}, "shares_at_the_fermi_level_percent": {"Sn 5p": 47, "Ni 3d": 29, "Sn 5s": 11, "Ga 4p": 7, "Ga 4s": 2, "the rest": 4}, "states_at_the_fermi_level_per_eV_per_atom_of_its_element": {"Ni 3d": 0.24, "Ga 4s": 0.063, "Ga 4p": 0.18, "Sn 5s": 0.057, "Sn 5p": 0.24}}, "ground_state": {"method": "r²SCAN", "program": "our DFT code", "energy_above_hull_meV_per_atom": 116, "magnetic_order": "none"}, "notes_on_the_results": {"notes": ["Within 1.5 eV of the Fermi level the density of states, per eV and atom and averaged over about 0.1 eV, is highest (0.65) at the lower end of that range. Within 1.5 eV of the Fermi level it is lowest (0.27) at −0.10 eV."]}, "run_times": {"this_property": ["Our DFT code, r²SCAN single point with density of states (18 atoms, 180 k-points, 800-point k-mesh for the density of states): 64 s on 16 vCPUs (AMD EPYC)."]}}